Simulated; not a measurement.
{"formula": "C13H15N3O2", "space_group": "P-1", "property": "orbital make-up of the electronic states", "method": {"name": "r²SCAN+rVV10, with Löwdin's projections of the states", "program": "our DFT code", "known_error": "In our tests on 61 crystals, our DFT code and VASP agreed within 0.05 eV on a centre and 1 point on a share nine times in ten, but another choice of orbitals often changes a share by 10 to 60% of itself, and typically moves a centre by 0.1 eV, or by 0.3 for an early metal's d and 0.7 for a metal's p."}, "notes": ["Our DFT code projects the states on free atoms' orbitals, made orthogonal by Löwdin's method, and our own script averages over energy, so counts and shares are approximate.", "A shell's centre is the mean energy of the middle 80% of its filled states, over all its element's atoms, and its marks are the means around their 10% and 90% points. Its count includes its share of the bonds, so a formally empty shell has one too.", "Energies are from the valence-band top, and states are counted down to −12 eV. A shell may have gaps between its marks, so its centre is a mean and needn't be a level. Weight in a distant band can pull a mark far out, and the centre too.", "The shares of the highest filled and the lowest empty state are means over any states that are degenerate with them. Those within 0.3 eV can differ, since a flatter band nearby can outweigh that state.", "The rest of the states lies in shells that aren't named, such as most elements' outer s, or in no orbital, as between the atoms.", "The remaining notes are on the crystal's structure and ground state.", "In a crystal of molecules, the gap in r²SCAN+rVV10 was typically 35 to 45% narrower than by G₀W₀ in our tests."], "caution": "Some of these results are doubtful; see the notes after them.", "values": {"filled_shells": {"C 2p": {"electrons_per_atom": 2.7, "centre_eV": -5.41, "lower_mark_eV": -9.5, "upper_mark_eV": -1.8}, "H 1s": {"electrons_per_atom": 0.6, "centre_eV": -6.03, "lower_mark_eV": -10.1, "upper_mark_eV": -3.5}, "O 2p": {"electrons_per_atom": 4.4, "centre_eV": -4.7, "lower_mark_eV": -8.7, "upper_mark_eV": -2.1}, "N 2p": {"electrons_per_atom": 3.5, "centre_eV": -5.13, "lower_mark_eV": -9.8, "upper_mark_eV": -0.6}}, "shares_within_0.3_eV_of_the_valence_band_top_percent": {"N 2p": 60, "C 2p": 35, "H 1s": 1, "O 2p": 1, "the rest": 3}, "shares_within_0.3_eV_of_the_conduction_band_bottom_percent": {"C 2p": 76, "O 2p": 15, "N 2p": 3, "H 1s": 1, "the rest": 4}, "shares_of_the_highest_filled_state_percent": {"N 2p": 63, "C 2p": 33, "H 1s": 1, "the rest": 3}, "shares_of_the_lowest_empty_state_percent": {"C 2p": 74, "O 2p": 18, "N 2p": 2, "H 1s": 1, "the rest": 4}}, "structure": {"cell": {"a": 7.051, "b": 8.324, "c": 10.501, "alpha": 98.31, "beta": 108.84, "gamma": 97.32}, "sites": [["C", "2i", 0.104, 0.0207, 0.1792], ["C", "2i", 0.1736, 0.492, 0.7818], ["C", "2i", 0.1718, 0.4204, 0.8926], ["C", "2i", 0.189, 0.2019, 0.233], ["C", "2i", 0.2589, 0.7964, 0.4955], ["C", "2i", 0.2631, 0.667, 0.5649], ["C", "2i", 0.2637, 0.5111, 0.0267], ["C", "2i", 0.267, 0.1106, 0.5708], ["C", "2i", 0.2715, 0.6562, 0.8047], ["C", "2i", 0.271, 0.938, 0.5918], ["C", "2i", 0.2679, 0.4394, 0.1475], ["C", "2i", 0.3568, 0.676, 0.0481], ["C", "2i", 0.3619, 0.7482, 0.9386], ["H", "2i", 0.0534, 0.9997, 0.8903], ["H", "2i", 0.0957, 0.4227, 0.6781], ["H", "2i", 0.0964, 0.2934, 0.8752], ["H", "2i", 0.098, 0.2605, 0.286], ["H", "2i", 0.1046, 0.9625, 0.266], ["H", "2i", 0.1246, 0.1188, 0.492], ["H", "2i", 0.1956, 0.9621, 0.1268], ["H", "2i", 0.2544, 0.7868, 0.3911], ["H", "2i", 0.2793, 0.1906, 0.6661], ["H", "2i", 0.2891, 0.4854, 0.4315], ["H", "2i", 0.3468, 0.224, 0.303], ["H", "2i", 0.3482, 0.4494, 0.5919], ["H", "2i", 0.3924, 0.157, 0.5382], ["H", "2i", 0.428, 0.7466, 0.1519], ["H", "2i", 0.4358, 0.875, 0.9543], ["O", "2i", 0.1838, 0.2797, 0.1169], ["O", "2i", 0.3436, 0.5183, 0.2657], ["N", "2i", 0.2583, 0.5031, 0.5202], ["N", "2i", 0.2741, 0.7336, 0.6953], ["N", "2i", 0.2827, 0.9025, 0.7129]], "relaxed_in": "r²SCAN+rVV10", "starting_structure": "a measured one from the Crystallography Open Database"}, "ground_state": {"method": "r²SCAN+rVV10", "program": "our DFT code", "energy_above_hull_meV_per_atom": 184, "magnetic_order": "none"}, "notes_on_the_results": {"notes": ["What a shell has below the lowest energy that is counted, as in the 2s bands of N, O and F, is left out, so its count can be short. That limit may run through a band here, so the marks and centres of H 1s may depend on it.", "The remaining notes are on the crystal's structure and ground state.", "Its volume ends 5% smaller than in the measured structure from which it began. The calculation leaves out thermal and zero-point expansion."]}, "run_times": {"this_property": ["Our DFT code, r²SCAN+rVV10 single point with density of states (66 atoms, 36 k-points, 378-point k-mesh for the density of states): 1.7 min on 16 vCPUs (AMD EPYC)."]}}